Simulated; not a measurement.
{"formula": "V2Co2GaSb", "space_group": "I-42d", "property": "electric field gradients and quadrupole couplings", "method": {"name": "r²SCAN", "program": "dft", "known_error": "In our tests on 74 crystals, 83 quadrupole couplings of various elements lay typically 10% from the measured ones, and within 25% four times in five, though small ones can be far off."}, "notes": ["The gradients are for atoms at rest. Vzz is the tensor's principal value of largest size. A coupling is the size of eQVzz/h, for the isotope's tabulated quadrupole moment Q (Stone, IAEA, INDC(NDS)-0833, 2021).", "Spin–orbit coupling is left out, which can move the gradients at and beside Sb. In our tests it moved some heavy elements' by next to nothing, and Bi's in Bi₂Se₃ by over half.", "The remaining notes are on the crystal's structure and ground state.", "r²SCAN puts the magnetic metals Cr, Fe and Co too low in energy beside many of their compounds, so one that has been made can seem unstable, most of all where that element is among its competing phases.", "In an intermetallic compound, boride, carbide or silicide of a transition metal, the gap in r²SCAN can be too wide as well as too narrow."], "caution": "Some of these results are doubtful; see the notes after them.", "structure": {"cell": {"a": 5.632, "c": 11.236}, "sites": [["V", "8c", 0, 0, 0.2418], ["Co", "8d", 0.2421, 0.25, 0.125], ["Ga", "4a", 0, 0, 0], ["Sb", "4b", 0, 0, 0.5]], "relaxed_in": "r²SCAN", "starting_structure": "a calculated one from the Open Quantum Materials Database"}, "values": {"sites": {"V": {"Vzz_1e21_V_per_m2": 1.15, "asymmetry": 0.99, "isotope": "51V", "quadrupole_coupling_size_MHz": 1.45, "highest_NQR_line_MHz": 0.277}, "Co": {"Vzz_1e21_V_per_m2": 2.41, "asymmetry": 0.88, "isotope": "59Co", "quadrupole_coupling_size_MHz": 24.5, "highest_NQR_line_MHz": 4.8}, "Ga": {"Vzz_1e21_V_per_m2": -1.54, "asymmetry": 0.0, "isotope": "69Ga", "quadrupole_coupling_size_MHz": 6.36, "highest_NQR_line_MHz": 3.18}, "Sb": {"Vzz_1e21_V_per_m2": 2.78, "asymmetry": 0.0, "Vzz_axis": "along c", "isotope": "121Sb", "quadrupole_coupling_size_MHz": 36.5, "highest_NQR_line_MHz": 11.0}}}, "ground_state": {"method": "r²SCAN", "program": "dft", "energy_above_hull_meV_per_atom": 82, "magnetic_order": "none"}, "notes_on_the_results": {"notes": ["By Löwdin's projections, Sb's p orbital along the axis of Vzz holds 1.25 electrons, and the two across it 1.25 each on average. These counts move charge from anions to cations, so they compare only between sites with like neighbours, and to about 0.03 electron. In our tests an imbalance of under 0.2 electron followed the gradient poorly.", "Where the asymmetry is near 1, Vzz's sign and axis say little."]}, "run_times": {"this_property": ["r²SCAN single point with electric field gradients (12 atoms, 200 k-points): 19 s on 4 vCPUs (AMD EPYC).", "r²SCAN single point (12 atoms, 200 k-points): 26 s on 4 vCPUs (AMD EPYC).", "Together these used 3.0 vCPU-minutes."]}}